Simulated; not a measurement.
{"formula": "Ba2Np2O7", "space_group": "Imma", "property": "orbital make-up of the electronic states", "method": {"name": "r²SCAN+U (U = 1 eV on Np), with Löwdin's projections of the states", "program": "dft", "known_error": "We haven't tested it with a U on an f shell, and without a U another choice of orbitals often changes a share by 10 to 60% of itself, and typically moves a centre by 0.1 eV, or by 0.3 for an early metal's d and 0.7 for a metal's p."}, "notes": ["The DFT code projects the states on free atoms' orbitals, made orthogonal by Löwdin's method, and our own script averages over energy, so counts and shares are approximate.", "A shell's centre is the mean energy of the middle 80% of its filled states, over all its element's atoms, and its marks are the means around their 10% and 90% points. Its count includes its share of the bonds, so a formally empty shell has one too.", "What a shell has below the lowest energy that is counted, as in the 2s bands of N, O and F, is left out, so its count can be short.", "Energies are from the valence-band top, and states are counted down to −12 eV, or −17 for Ba 5p. A shell may have gaps between its marks, so its centre is a mean and needn't be a level. Weight in a distant band can pull a mark far out, and the centre too.", "The U lowers the filled states of the shell that it acts on and raises the empty ones, so these figures depend on its size.", "In reality the 5f states of Np are much changed by spin–orbit coupling and by correlation, which are left out, so their figures are only a rough guide.", "The shares of the highest filled and the lowest empty state are means over any states that are degenerate with them. Those within 0.3 eV can differ, since a flatter band nearby can outweigh that state.", "The rest of the states lies in shells that aren't named, such as most elements' outer s, or in no orbital, as between the atoms. Most metals' empty p shells aren't projected on, so their neighbours' counts and shares take in part of that weight.", "The empty d shell of Ba is projected on for the shares, and not for the counts.", "The d shells of Ba and Np are wide enough to take in part of the neighbours' states, so their weight in the filled states can be too high.", "These states are calculated without spin–orbit coupling, which would split Ba 5p.", "The remaining notes are on the crystal's structure and ground state.", "The ground state's moments on neptunium are the spins alone, without the orbital moments that spin–orbit coupling brings. The real moments on neptunium, and their order, may be quite different, or they may vanish.", "With spin–orbit coupling a gap in r²SCAN+U is usually too narrow, so it needn't be nearer the real one than the gap without.", "r²SCAN+U can choose the wrong magnetic order, or give one to a crystal that really has none."], "caution": "The crystal's structure or ground state is in some doubt; see the notes after the results.", "values": {"filled_shells": {"Ba 5p": {"electrons_per_atom": 5.9, "centre_eV": -12.03, "lower_mark_eV": -12.4, "upper_mark_eV": -11.0}, "Np 6d": {"electrons_per_atom": 1.6, "centre_eV": -4.13, "lower_mark_eV": -4.9, "upper_mark_eV": -3.0}, "Np 5f": {"electrons_per_atom": 3.6, "centre_eV": -1.9, "lower_mark_eV": -3.6, "upper_mark_eV": -0.4}, "O 2p": {"electrons_per_atom": 4.8, "centre_eV": -3.23, "lower_mark_eV": -4.6, "upper_mark_eV": -2.0}}, "shares_within_0.3_eV_of_the_valence_band_top_percent": {"Np 5f": 72, "O 2p": 24, "Np 6d": 1, "Ba 5d": 1, "the rest": 1}, "shares_within_0.3_eV_of_the_conduction_band_bottom_percent": {"Np 5f": 88, "O 2p": 7, "Ba 5d": 1, "Np 6d": 1, "the rest": 2}, "shares_of_the_highest_filled_state_percent": {"Np 5f": 66, "O 2p": 31, "the rest": 2}, "shares_of_the_lowest_empty_state_percent": {"Np 5f": 90, "O 2p": 6, "the rest": 4}, "other_spins_edge_below_the_valence_band_top_eV": 1.42, "other_spins_edge_above_the_conduction_band_bottom_eV": 0.72, "top_and_bottom_have_opposite_spins": false}, "structure": {"cell": {"a": 8.194, "b": 11.28, "c": 8.144}, "sites": [["Ba", "4a", 0, 0, 0], ["Ba", "4c", 0.25, 0.25, 0.25], ["Np", "4b", 0, 0, 0.5], ["Np", "4d", 0.25, 0.25, 0.75], ["O", "4e", 0, 0.25, 0.8416], ["O", "8h", 0, 0.0923, 0.2882], ["O", "16j", 0.2072, 0.1205, 0.5639]], "relaxed_in": "r²SCAN+U (U = 1 eV on Np)", "starting_structure": "a guess, made by putting other elements into another crystal's structure, and relaxing or resizing it with learned potentials"}, "ground_state": {"method": "r²SCAN+U", "program": "dft", "energy_above_hull_meV_per_atom": 15, "magnetic_order": "ferromagnetic"}, "notes_on_the_results": {"notes": ["The highest energy at which Ba 5p holds most of the states is −11.40 eV, and the next band begins 6.15 eV above that.", "The remaining notes are on the crystal's structure and ground state.", "The gap depends on the magnetic order: on the k-points of the final runs in r²SCAN+U, an order with opposed spins at +2.1 meV per Np has a gap about 0.3 eV wider than the given order's.", "The electrons with a U may settle in several states, and this is the lowest that a search found in this cell."]}, "run_times": {"this_property": ["r²SCAN+U single point with density of states, 2 runs (22 atoms, 5×5×5 k-mesh, 10×10×10 k-mesh for the density of states, spin-polarised): 3.6 to 3.7 min each on 16 vCPUs (Intel Xeon).", "Of these, the runs added for the analysis of the shells (methods run: r²SCAN+U) used 60 vCPU-minutes.", "Of these, the runs added for the analysis of the band edges (methods run: r²SCAN+U) used 57 vCPU-minutes.", "A calculation may also rest on runs that weren't added for it."]}}